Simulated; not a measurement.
{"formula": "Ba2YTaO6", "space_group": "I4/m", "property": "Raman spectrum", "method": {"name": "harmonic modes at Γ, from force constants, Born charges and Raman tensors by perturbation theory in r²SCAN, with Placzek's formula for a powder's areas at 532 nm and 300 K, off resonance", "program": "The DFT code, with our own scripts for the modes, their symmetries and their areas", "known_error": "In our tests on 40 insulators, half of 110 measured Raman lines were met within 1.4%, and nine in ten within 7%; the line of largest area was the one that is measured strongest in 8 of 10 crystals (whose spectra we took from memory), and no efficiency was set against a measured one."}, "notes": ["Strongest means of largest area. Widths aren't calculated, and a narrow line may stand taller.", "Only a few kinds of bond are examined in naming a mode's motion, so it may also stretch others.", "The values leave out spin–orbit coupling.", "The remaining notes are on the crystal's structure and ground state.", "In a wide-gap oxide of Ti, V, Nb, Ta, Mo or W, the gap in r²SCAN is typically 0 to 15% below the measured edge of absorption, by our tests."], "structure": {"cell": {"a": 5.965, "c": 8.48}, "sites": [["Ba", "4d", 0, 0.5, 0.25], ["Y", "2a", 0, 0, 0], ["Ta", "2b", 0, 0, 0.5], ["O", "4e", 0, 0, 0.2645], ["O", "8h", 0.2394, 0.29, 0]], "relaxed_in": "r²SCAN", "starting_structure": "a calculated one from the Materials Project"}, "values": {"lines_allowed_by_symmetry": 9, "strongest_line_cm-1": 101, "strongest_line_percent_of_area": 26, "strongest_line_efficiency_1e-9_per_cm_per_sr": 49, "total_efficiency_1e-9_per_cm_per_sr": 190, "lines": [{"frequency_cm-1": 22, "symmetry": "Eg", "area_percent_of_strongest": null, "kinetic_energy_and_motion": "O 98%; turns TaO₆ groups"}, {"frequency_cm-1": 101, "symmetry": "Eg", "area_percent_of_strongest": 100, "kinetic_energy_and_motion": "Ba 98%"}, {"frequency_cm-1": 104, "symmetry": "Bg", "area_percent_of_strongest": 57, "kinetic_energy_and_motion": "Ba 99%"}, {"frequency_cm-1": 111, "symmetry": "Ag", "area_percent_of_strongest": 59, "kinetic_energy_and_motion": "O 100%; turns TaO₆ groups"}, {"frequency_cm-1": 382, "symmetry": "Eg", "area_percent_of_strongest": 60, "kinetic_energy_and_motion": "O 99%; bends TaO₆ groups"}, {"frequency_cm-1": 385, "symmetry": "Bg", "area_percent_of_strongest": 40, "kinetic_energy_and_motion": "O 99%; bends TaO₆ groups"}, {"frequency_cm-1": 569, "symmetry": "Ag", "area_percent_of_strongest": "<1", "kinetic_energy_and_motion": "O 100%; stretches Ta–O antisymmetrically"}, {"frequency_cm-1": 570, "symmetry": "Bg", "area_percent_of_strongest": 12, "kinetic_energy_and_motion": "O 100%; stretches Ta–O antisymmetrically"}, {"frequency_cm-1": 815, "symmetry": "Ag", "area_percent_of_strongest": 57, "kinetic_energy_and_motion": "O 100%; stretches Ta–O symmetrically"}], "optical_modes_by_where_symmetry_allows_them": {"Raman": "3Ag + 3Bg + 3Eg", "infrared": "4Au + 5Eu", "neither Raman nor infrared": "Bu"}, "mean_electronic_permittivity": 4.26}, "ground_state": {"method": "r²SCAN", "program": "dft", "energy_above_hull_meV_per_atom": 0, "magnetic_order": "none"}, "notes_on_the_results": {"notes": ["Its lines under 50 cm⁻¹ aren't counted among the strongest, in the shares or in the efficiencies. They lie close to the laser's own line, and their areas go nearly as the inverse square of an unsure frequency. As calculated, and in percent of the strongest line above 50 cm⁻¹, the area is 633 at 22 cm⁻¹.", "For the three strongest lines above 50 cm⁻¹, the sites with at least 15% of the kinetic energy are: Ba (98%) in the Eg line at 101 cm⁻¹; O2 (51%) and O1 (49%) in the Eg line at 382 cm⁻¹; O2 (100%) in the Ag line at 111 cm⁻¹. An element's sites are numbered in the structure's order.", "A separate calculation of its harmonic spectrum, by frozen waves, found no imaginary mode at its own wavevectors."]}, "run_times": {"this_property": ["r²SCAN DFPT Γ-point phonons, permittivity and Born charges with their ground state (10 atoms, 4×4×4 k-mesh, further k-points of its own for the field's response): 20 s on 16 vCPUs (AMD EPYC).", "r²SCAN DFPT Raman tensors and χ⁽²⁾ with their ground state (10 atoms, 3×3×3 k-mesh, 4×4×4 k-mesh for the density and further k-points of its own for the field's response): 45 s on 16 vCPUs (Intel Xeon).", "Together these used 17 vCPU-minutes."]}}